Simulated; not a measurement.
{"formula": "Ca2P2O7·2H2O", "space_group": "P-1", "property": "elastic stiffness", "method": {"name": "r²SCAN, from the stresses under strains of about 1% with the atoms relaxed, at 0 K", "program": "dft", "known_error": "In our tests of r²SCAN on semiconductors and insulators without moments, the bulk modulus was typically 6% from the measured one (167 crystals), and the shear modulus 4%, mostly too high (57)."}, "notes": ["The constants are the independent ones, in Voigt's notation, with x along a and y in the plane of a and b.", "The first three moduli are a polycrystal's, as Hill's means of Reuss's and Voigt's bounds, and they give the sound speeds and the Debye temperature. The hydrostatic bulk modulus is a single crystal's, in the limit of zero pressure. The minimum conductivity is Cahill's estimate of what vibrations alone would carry in the same solid fully disordered, at high temperature, and isn't the crystal's.", "An elastically stable crystal can still have unstable vibrations.", "The remaining notes are on the crystal's structure and ground state.", "The gap in r²SCAN is typically 20 to 30% too narrow, by our tests."], "values": {"bulk_modulus_GPa": 50.2, "shear_modulus_GPa": 29.2, "young_modulus_GPa": 73.3, "poisson_ratio": 0.26, "elastically_stable": true, "elastic_constants_GPa": {"C11": 131, "C12": 28.6, "C13": 29.6, "C22": 84.9, "C23": 29.6, "C33": 75.3, "C44": 29.8, "C55": 24.2, "C66": 32.9, "C14": 2.9, "C15": 1.7, "C16": 3.7, "C24": 8.1, "C25": -2.3, "C26": 11.3, "C34": -7.6, "C35": 5.1, "C36": 1.7, "C45": -0.5, "C46": 1.2, "C56": 2.2}, "density_g_per_cm3": 2.58, "hydrostatic_bulk_modulus_GPa": 48.5, "bulk_modulus_bounds_GPa": [48.5, 51.8], "shear_modulus_bounds_GPa": [27.4, 30.9], "universal_anisotropy_index": 0.71, "bulk_over_shear_modulus": 1.72, "young_moduli_along_x_y_z_GPa": [115, 63.3, 56.6], "linear_compressibilities_along_x_y_z_per_TPa": [4.08, 7.81, 8.74], "longitudinal_sound_speed_km_per_s": 5.88, "transverse_sound_speed_km_per_s": 3.36, "mean_sound_speed_km_per_s": 3.74, "debye_temperature_K": 500, "minimum_lattice_thermal_conductivity_W_per_m_K": 1.4}, "measured": ["Measured: density 2.51 g/cm³ (triclinic).", "Measured: density 2.55 g/cm³ (single crystal)."], "structure": {"cell": {"a": 6.679, "b": 7.322, "c": 8.213, "alpha": 85.09, "beta": 77.26, "gamma": 72.56}, "sites": [["Ca", "2i", 0.1905, 0.2523, 0.0057], ["Ca", "2i", 0.2384, 0.6404, 0.2565], ["H", "2i", 0.1646, 0.2729, 0.5224], ["H", "2i", 0.1919, 0.0893, 0.6356], ["H", "2i", 0.1735, 0.0533, 0.3544], ["H", "2i", 0.3995, 0.9863, 0.2432], ["P", "2i", 0.2406, 0.5078, 0.6864], ["P", "2i", 0.3334, 0.7879, 0.8534], ["O", "2i", 0.0222, 0.5118, 0.7992], ["O", "2i", 0.101, 0.1673, 0.5615], ["O", "2i", 0.1588, 0.7605, -0.0008], ["O", "2i", 0.2483, 0.9996, 0.2444], ["O", "2i", 0.248, 0.4783, 0.5061], ["O", "2i", 0.2762, 0.7165, 0.6919], ["O", "2i", 0.3221, 0.9975, 0.8152], ["O", "2i", 0.4108, 0.3627, 0.7637], ["O", "2i", 0.4427, 0.3306, 0.1296]], "relaxed_in": "r²SCAN", "starting_structure": "a measured one from the Crystallography Open Database"}, "ground_state": {"method": "r²SCAN", "program": "dft", "energy_above_hull_meV_per_atom": 6, "magnetic_order": "none"}, "run_times": {"this_property": ["r²SCAN relaxation in a fixed cell for the elastic constants, 13 runs (34 atoms, 60 k-points): from 22 s (5 steps) to 42 s (7 steps) on 16 vCPUs (AMD EPYC), summing to 7.0 min."]}}